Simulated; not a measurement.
{"formula": "Zr6ZnC4", "space_group": "Cmcm", "property": "optical response and colour of a metal", "method": {"name": "r²SCAN", "program": "dft", "known_error": "In our tests on 21 metals, its reflectance near 633 nm missed the measured one by 4 percentage points in the median, but by 19 to 28 in copper, TiN and AuAl₂, and in an earlier test by 38 in VN."}, "notes": ["The spectrum is that of independent particles, without local fields or spin–orbit coupling. The free electrons' damping isn't calculated, but taken as 0.1 eV. The transitions between bands are smeared by 0.1 eV, and their lifetimes, which would smooth peaks and dips, are left out.", "A reflectance is a flat surface's at normal incidence, and the colour is that of its mirror reflection in daylight. They and ε are means over polarisations. The film is free-standing and has that mean ε, and the sunlight is AM1.5G. The sphere is far smaller than the wavelength, and a value for a range is a mean over photon energy.", "The lowest plasmon is taken as the first energy at which ε₁ rises through zero with an ε₂ under 2, or under 5 if that zero is sharp. The strongest peak of energy loss can lie far higher. Over 8 eV ε₁ often grazes zero, so the plasmon can be many eV wide, and another zero could have counted. Its energy hasn't been tested against measurement."], "structure": {"cell": {"a": 3.383, "b": 11.201, "c": 17.651}, "sites": [["Zr", "4a", 0, 0, 0], ["Zr", "4c", 0, 0.152, 0.25], ["Zr", "8f", 0, 0.2749, 0.5778], ["Zr", "8f", 0, 0.4626, 0.1507], ["Zn", "4c", 0, 0.8412, 0.25], ["C", "8f", 0, 0.0892, 0.1226], ["C", "8f", 0, 0.3613, 0.04]], "relaxed_in": "r²SCAN", "starting_structure": "a calculated one from the Alexandria database"}, "values": {"unscreened_plasma_energy_of_free_electrons_eV": 2.61, "least_unscreened_plasma_energy_over_polarisations_eV": 1.82, "polarisation_of_plasmon_and_onset": "along a", "lowest_plasmon_eV": 18.78, "interband_onset_eV": null, "reflectance_percent": {"450 nm": 42, "550 nm": 41, "633 nm": 42, "650 nm": 43}, "permittivity_at_633_nm": {"ε1": 5.7, "ε2": 14}, "interband_ε2": {"0.5 eV": 53, "0.75 eV": 35, "1 eV": 24, "1.25 eV": 18, "1.5 eV": 15, "2 eV": 14, "3 eV": 12, "5 eV": 8.9}, "colour_CIELAB": {"L*": 71, "a*": 0, "b*": -1, "C*": 1}, "sunlight_absorbed_by_an_opaque_piece_percent": 52, "daylight_through_a_10_nm_film_percent": 32, "width_of_hyperbolic_range_eV": 0.0, "absorption_of_a_small_sphere_in_water_um2_per_um3": {"400 to 700 nm": 14, "700 to 1350 nm": 7.5}, "mean_interband_ε2_from_800_to_2500_nm": 27}, "ground_state": {"method": "r²SCAN", "program": "dft", "energy_above_hull_meV_per_atom": 9, "magnetic_order": "none"}, "notes_on_the_results": {"notes": ["The free electrons' plasma energy is 2.61 eV (3.2 along a, 2.6 along b and 1.8 along c). The plasmon is given for light polarised along a, where the crystal conducts best. That polarisation's ε₁ first rises through zero at 1.03 eV, but with an ε₂ of 22 that is too damped to count as a plasmon. The lowest zero that is sharp, or has little loss, is the plasmon at 18.78 eV.", "For light polarised along a, the ε₂ of the transitions between bands is already over 1 at 0.3 eV, the lowest energy that is looked at, so no onset is given. A clear window, in which it stays under 1 just above the plasmon, is looked for only where the plasmon lies under 5 eV.", "At 633 nm, depending on the polarisation, it reflects 44% along a, 36% along b and 46% along c, a contrast of 10 points.", "The absorption of a small sphere of it in water has no strong, clear peak between 0.5 and 5 eV, but rises to 47 μm² per μm³ by 5 eV. The sphere's plasmon needs ε₁ near −3.5 and a small ε₂.", "From 0.3 eV, the lowest energy that is looked at, to 1.50 eV, ε₁ is negative for one polarisation and positive for another, and that is the widest of several such stretches. But to count as hyperbolic it has to be larger in size than ε₂ in both, and no such range is 0.05 eV wide. Within that stretch it comes nearest at 1.30 eV, where ε is 2.0 + 21i along a, −3.6 + 15i along b and 4.2 + 17i along c."]}, "run_times": {"this_property": ["r²SCAN single point with independent-particle optics (22 atoms, 216 k-points, 108-point k-mesh for the optics, 264 bands, k·p interpolation between the k-points): 77 s on 16 vCPUs (AMD EPYC)."]}}